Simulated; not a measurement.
{"formula": "C12H11HgI2N3O2", "space_group": "P-1", "property": "electric field gradients and quadrupole couplings", "method": {"name": "r²SCAN+rVV10", "program": "dft", "known_error": "These runs use's own PAW data, which differ from the ground state's."}, "notes": ["The gradients are for atoms at rest. Vzz is the tensor's principal value of largest size. A coupling is the size of eQVzz/h, for the isotope's tabulated quadrupole moment Q (Stone, IAEA, INDC(NDS)-0833, 2021). A site's number counts its element's sites in the structure's order.", "Spin–orbit coupling is left out, which can move the gradients at and beside Hg and I. In our tests it moved some heavy elements' by next to nothing, and Bi's in Bi₂Se₃ by over half.", "We haven't compared a gradient at Hg with measurement, so the known error doesn't cover it.", "Our tests had no ²H, and no ¹⁴N in a molecule. Where water or a CH₃, NH₃ or NH₄ group turns, a measured coupling is an average, and can be far smaller."], "caution": "The crystal's structure or ground state is in some doubt; see the notes after the results.", "values": {"sites": {"Hg": {"Vzz_1e21_V_per_m2": -38.8, "asymmetry": 0.73, "Vzz_axis": "towards a neighbouring I", "isotope": "201Hg", "quadrupole_coupling_size_MHz": 363, "highest_NQR_line_MHz": 197}, "C1": {"Vzz_1e21_V_per_m2": 2.84, "asymmetry": 0.06}, "C2": {"Vzz_1e21_V_per_m2": 2.99, "asymmetry": 0.38}, "C3": {"Vzz_1e21_V_per_m2": 2.89, "asymmetry": 0.22}, "C4": {"Vzz_1e21_V_per_m2": -2.63, "asymmetry": 0.21}, "C5": {"Vzz_1e21_V_per_m2": 3.11, "asymmetry": 0.53}, "C6": {"Vzz_1e21_V_per_m2": 2.06, "asymmetry": 0.33}, "C7": {"Vzz_1e21_V_per_m2": 3.37, "asymmetry": 0.69}, "C8": {"Vzz_1e21_V_per_m2": -3.19, "asymmetry": 0.28}, "C9": {"Vzz_1e21_V_per_m2": 2.89, "asymmetry": 0.44}, "C10": {"Vzz_1e21_V_per_m2": 3.29, "asymmetry": 0.62}, "C11": {"Vzz_1e21_V_per_m2": 4.79, "asymmetry": 0.12}, "C12": {"Vzz_1e21_V_per_m2": 3.35, "asymmetry": 0.45}, "O1": {"Vzz_1e21_V_per_m2": -15.1, "asymmetry": 0.15, "isotope": "17O", "quadrupole_coupling_size_MHz": 9.33, "highest_NQR_line_MHz": 2.79}, "O2": {"Vzz_1e21_V_per_m2": 17.1, "asymmetry": 0.7, "isotope": "17O", "quadrupole_coupling_size_MHz": 10.6, "highest_NQR_line_MHz": 2.94}, "N1": {"Vzz_1e21_V_per_m2": -5.95, "asymmetry": 0.48, "isotope": "14N", "quadrupole_coupling_size_MHz": 2.94, "highest_NQR_line_MHz": 2.56}, "N2": {"Vzz_1e21_V_per_m2": -7.99, "asymmetry": 0.48, "isotope": "14N", "quadrupole_coupling_size_MHz": 3.95, "highest_NQR_line_MHz": 3.44}, "N3": {"Vzz_1e21_V_per_m2": -10.4, "asymmetry": 0.47, "isotope": "14N", "quadrupole_coupling_size_MHz": 5.13, "highest_NQR_line_MHz": 4.45}, "H1": {"Vzz_1e21_V_per_m2": 2.78, "asymmetry": 0.06, "isotope": "2H", "quadrupole_coupling_size_MHz": 0.192, "highest_NQR_line_MHz": 0.147}, "H2": {"Vzz_1e21_V_per_m2": 2.78, "asymmetry": 0.05, "isotope": "2H", "quadrupole_coupling_size_MHz": 0.192, "highest_NQR_line_MHz": 0.146}, "H3": {"Vzz_1e21_V_per_m2": 2.79, "asymmetry": 0.07, "isotope": "2H", "quadrupole_coupling_size_MHz": 0.192, "highest_NQR_line_MHz": 0.148}, "H4": {"Vzz_1e21_V_per_m2": 2.63, "asymmetry": 0.06, "isotope": "2H", "quadrupole_coupling_size_MHz": 0.182, "highest_NQR_line_MHz": 0.139}, "H5": {"Vzz_1e21_V_per_m2": 2.83, "asymmetry": 0.09, "isotope": "2H", "quadrupole_coupling_size_MHz": 0.195, "highest_NQR_line_MHz": 0.151}, "H6": {"Vzz_1e21_V_per_m2": 2.54, "asymmetry": 0.08, "isotope": "2H", "quadrupole_coupling_size_MHz": 0.175, "highest_NQR_line_MHz": 0.135}, "H7": {"Vzz_1e21_V_per_m2": 3.22, "asymmetry": 0.18, "isotope": "2H", "quadrupole_coupling_size_MHz": 0.222, "highest_NQR_line_MHz": 0.177}, "H8": {"Vzz_1e21_V_per_m2": 2.7, "asymmetry": 0.08, "isotope": "2H", "quadrupole_coupling_size_MHz": 0.187, "highest_NQR_line_MHz": 0.143}, "H9": {"Vzz_1e21_V_per_m2": 2.66, "asymmetry": 0.08, "isotope": "2H", "quadrupole_coupling_size_MHz": 0.184, "highest_NQR_line_MHz": 0.141}, "H10": {"Vzz_1e21_V_per_m2": 2.59, "asymmetry": 0.09, "isotope": "2H", "quadrupole_coupling_size_MHz": 0.179, "highest_NQR_line_MHz": 0.138}, "H11": {"Vzz_1e21_V_per_m2": 2.67, "asymmetry": 0.1, "isotope": "2H", "quadrupole_coupling_size_MHz": 0.184, "highest_NQR_line_MHz": 0.143}, "I1": {"Vzz_1e21_V_per_m2": 70.2, "asymmetry": 0.02, "isotope": "127I", "quadrupole_coupling_size_MHz": 1167, "highest_NQR_line_MHz": 350}, "I2": {"Vzz_1e21_V_per_m2": 59.1, "asymmetry": 0.34, "isotope": "127I", "quadrupole_coupling_size_MHz": 983, "highest_NQR_line_MHz": 289}}}, "structure": {"cell": {"a": 6.728, "b": 7.647, "c": 16.505, "alpha": 82.56, "beta": 81.18, "gamma": 68.3}, "sites": [["Hg", "2i", 0.1932, 0.1739, 0.4535], ["C", "2i", 0.0449, 0.276, 0.8511], ["C", "2i", 0.0923, 0.2415, 0.9321], ["C", "2i", 0.1144, 0.1296, 0.7999], ["C", "2i", 0.2099, 0.0588, 0.9619], ["C", "2i", 0.2105, 0.1136, 0.1066], ["C", "2i", 0.2324, 0.9465, 0.8286], ["C", "2i", 0.2392, 0.0913, 0.2562], ["C", "2i", 0.2808, 0.9106, 0.9092], ["C", "2i", 0.2933, 1.0013, 0.1838], ["C", "2i", 0.4353, 0.8168, 0.3243], ["C", "2i", 0.464, 0.582, 0.8946], ["C", "2i", 0.4875, 0.728, 0.2513], ["O", "2i", 0.106, 0.2836, 0.1063], ["O", "2i", 0.3968, 0.7391, 0.9435], ["N", "2i", 0.2644, 1.0071, 0.0418], ["N", "2i", 0.3098, 0.9978, 0.3262], ["N", "2i", 0.4151, 0.8186, 0.1816], ["H", "2i", 0.0447, 0.5809, 0.1712], ["H", "2i", 0.0386, 0.3549, 0.9722], ["H", "2i", 0.078, 0.1553, 0.7367], ["H", "2i", 0.1381, 0.2393, 0.2574], ["H", "2i", 0.2839, 0.833, 0.7883], ["H", "2i", 0.3236, 0.5565, 0.8807], ["H", "2i", 0.3519, 0.8687, 0.0545], ["H", "2i", 0.4102, 0.4198, 0.7498], ["H", "2i", 0.4933, 0.7414, 0.3814], ["H", "2i", 0.4378, 0.3945, 0.1621], ["H", "2i", 0.4379, 0.5379, 0.0686], ["I", "2i", 0.0938, 0.5162, 0.3747], ["I", "2i", 0.2726, 0.8833, 0.5696]], "relaxed_in": "r²SCAN+rVV10", "starting_structure": "a measured one from the Crystallography Open Database"}, "ground_state": {"method": "r²SCAN+rVV10", "program": "dft", "energy_above_hull_meV_per_atom": 247, "magnetic_order": "none"}, "notes_on_the_results": {"notes": ["The remaining notes are on the crystal's structure and ground state.", "Its volume ends 6% smaller than in the measured structure from which it began. The calculation leaves out thermal and zero-point expansion.", "In our tests on crystals of molecules, so narrow a gap in r²SCAN+rVV10 was typically 25 to 40% narrower than HSE06's, which may itself be too narrow."]}, "run_times": {"this_property": ["r²SCAN+rVV10 single point with electric field gradients (62 atoms, 50 k-points): 52 s on 4 vCPUs (Intel Xeon)."]}}